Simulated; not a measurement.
{"series": "Films of LiIrIn2 (space group Fm-3m) with diffuse faces", "what_changes": "the face and the current's direction", "about": "These values are gathered from the members' own records, and the series may have further members that aren't given here. A pair of members is compared in the methods that have both. The methods disagree on it if two put it in opposite orders, each by more than any stated margin, and it's otherwise too close to tell if one is within that margin. Signs are counted likewise. A percentage is null where the mean size is within the margin. Agreement between methods doesn't show that they're right.", "quantities": [{"quantity": "the resistivity at 10 nm and 295 K, in µΩ cm", "methods_and_checks": ["Plane-wave PAW DFT, on perfect crystals, each at its functional's own 0 K lattice. Each film or square line is a flawless single crystal at 295 K, with the bulk's bands, and with walls that are assumed to scatter every electron diffusely. Grain boundaries, liners, surface states and confinement are left out, so the narrowest widths only show that model's limit. It's solved in the relaxation-time approximation, in which each state takes the transport time of the nearest patch of the Fermi surface in the bulk's full Boltzmann solution for scattering by phonons. A mean is over 192 evenly spread orientations, as for long grains in series. This model passed its lab check on elemental metals' films. With diffuse faces the main method differed from 16 measured rises in resistivity of thin single-crystal films, of 6 elemental metals and nearly all from one laboratory, by 39% on average (12 too low), where our limit for passing is 50%, and gave about half of the one magnet's. It differed from 12 less certain values by a factor of 1.5 on average. An earlier study of this model missed a stricter limit on more films. Lines are unchecked. No compound has a firm check. The indices count a conventional cell whose a, b and c are 6.48, 6.48 and 6.48 Å."], "members": [{"member": "(001), with the current along [110]", "r²SCAN": 14.6, "PBEsol": 14.3, "RPBE": 16.6, "r²SCAN with spin–orbit coupling": 15.8}, {"member": "(001), with the current at right angles to [110]", "r²SCAN": 14.6, "PBEsol": 14.3, "RPBE": 16.6, "r²SCAN with spin–orbit coupling": 15.8}, {"member": "(110), with the current along [1-10]", "r²SCAN": 12.6, "PBEsol": 12.2, "RPBE": 14.2, "r²SCAN with spin–orbit coupling": 14.8}, {"member": "(110), with the current at right angles to [1-10]", "r²SCAN": 13.9, "PBEsol": 13.6, "RPBE": 15.9, "r²SCAN with spin–orbit coupling": 15.3}, {"member": "(111), with the current along [10-1]", "r²SCAN": 13.7, "PBEsol": 13.4, "RPBE": 15.5, "r²SCAN with spin–orbit coupling": 15.7}, {"member": "(111), with the current at right angles to [10-1]", "r²SCAN": 13.7, "PBEsol": 13.4, "RPBE": 15.5, "r²SCAN with spin–orbit coupling": 15.7}], "agreement": {"margin": 0.1, "all methods": {"on_each_member's_sign": {"agree": 6, "disagree": 0}, "on_each_pair's_order": {"agree": 7, "disagree": 2, "too_close_to_tell": 6}}, "PBEsol against r²SCAN": {"on_each_member's_sign": {"agree": 6, "disagree": 0}, "on_each_pair's_order": {"agree": 13, "disagree": 0, "too_close_to_tell": 2}, "mean_difference": -0.317, "mean_absolute_difference_as_percent_of_the_mean_size": 2.3, "mean_absolute_difference_in_changes_between_members_as_percent_of_their_mean_size": 3.9}, "RPBE against r²SCAN": {"on_each_member's_sign": {"agree": 6, "disagree": 0}, "on_each_pair's_order": {"agree": 13, "disagree": 0, "too_close_to_tell": 2}, "mean_difference": 1.87, "mean_absolute_difference_as_percent_of_the_mean_size": 13.5, "mean_absolute_difference_in_changes_between_members_as_percent_of_their_mean_size": 21.7}, "r²SCAN with spin–orbit coupling against r²SCAN": {"on_each_member's_sign": {"agree": 6, "disagree": 0}, "on_each_pair's_order": {"agree": 7, "disagree": 2, "too_close_to_tell": 6}, "mean_difference": 1.67, "mean_absolute_difference_as_percent_of_the_mean_size": 12.0, "mean_absolute_difference_in_changes_between_members_as_percent_of_their_mean_size": 62.0}}}]}